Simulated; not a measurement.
{"formula": "ZrCo4Pd", "space_group": "F-43m", "property": "Bader charges", "method": {"name": "r²SCAN, with Bader's analysis of the density", "program": "our DFT code", "known_error": "In our tests on over 100 crystals, our DFT code's and VASP's mean charges of an element differed by 0.01 e in the median, and by about 0.3 e at most, in perchlorates, where our DFT code's match a calculation with all the electrons."}, "notes": ["A Bader charge is not an oxidation state: in a salt it's usually smaller, and in an alloy it also counts how the atoms share the space.", "Our own script averages the atoms' charges, and gives any maximum of the density on a bond between two like atoms of a non-metal or metalloid to those atoms.", "Electrons between the atoms, as in an electride, count as an atom's unless the density has a maximum there.", "The remaining notes are on the crystal's structure and ground state.", "r²SCAN puts the magnetic metals Cr, Fe and Co too low in energy beside many of their compounds, so one that has been made can seem unstable, most of all where that element is among its competing phases.", "r²SCAN can give a metal moments that are too large, or that the real one lacks, and can choose the wrong order."], "structure": {"cell": {"a": 6.803}, "sites": [["Zr", "4a", 0, 0, 0], ["Co", "16e", 0.6252, 0.6252, 0.6252], ["Pd", "4c", 0.25, 0.25, 0.25]], "relaxed_in": "r²SCAN", "starting_structure": "a calculated one from the Alexandria database"}, "values": {"mean_charges_e": {"Zr": 1.63, "Co": -0.24, "Pd": -0.68}, "mean_basin_volumes_Å3": {"Zr": 12.7, "Co": 12.2, "Pd": 17.4}}, "ground_state": {"method": "r²SCAN", "program": "our DFT code", "energy_above_hull_meV_per_atom": 64, "magnetic_order": "ferromagnetic"}, "run_times": {"this_property": ["Our DFT code, r²SCAN single point with Bader charges (6 atoms, 10×10×10 k-mesh, spin-polarised): 60 s on 4 vCPUs (AMD EPYC)."]}}